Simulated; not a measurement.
{"formula": "Ti2PdSb", "space_group": "P4/mmm", "property": "relaxed structure and formation energy", "method": {"name": "r²SCAN", "program": "dft", "known_error": "On compounds other than oxides and halides in our tests, it missed measured formation enthalpies by 0.06 eV per atom and volumes by 1.6% on average. Its competing phases and elements may have used any of our builds. Put on one zero, their energies agreed within 0.13 meV per atom in nine of ten, but about one magnetic run in fifty ended in another state."}, "notes": ["A learned potential took the relaxation's first steps, and DFT finished it. No distortion of lower symmetry was looked for, except any that an order of spins or orbitals brings, so the crystal may be unstable against one.", "The values with spin–orbit coupling rest on a further run, with no atom moved and the spins started along c. All the others leave it out.", "The hull is built from a list of measured and predicted phases of these elements, in the same method. Most of those were relaxed by a learned potential and then loosely by DFT, which in a few left the potential's cell as it was.", "In our tests the cohesive energies of 22 transition metals missed by 0.4 eV per atom on average, and a compound carries its elements' errors in proportion.", "The states at the Fermi level are averaged over about 0.1 eV.", "The formation energy is relative to ω-Ti (lower in r²SCAN than its usual form), fcc Pd (ferromagnetic in r²SCAN, unlike the real metal; the moments lower that metal by about 10 meV per Pd atom) and rhombohedral Sb.", "Our list of phases has no other structure of this formula, so none was compared.", "A non-collinear magnetic order, of which none was calculated, may be lower.", "r²SCAN can give a metal moments that are too large, or that the real one lacks, and can choose the wrong order."], "caution": "Some of these results are doubtful; see the notes after them.", "structure": {"cell": {"a": 4.041, "c": 4.228}, "sites": [["Ti", "2e", 0, 0.5, 0.5], ["Pd", "1a", 0, 0, 0], ["Sb", "1c", 0.5, 0.5, 0]], "relaxed_in": "r²SCAN", "before_relaxation": {"source": "a calculated one from the Alexandria database", "space_group": "P4/mmm", "cell": {"a": 4.041, "c": 4.228}, "sites": [["Ti", "2e", 0, 0.5, 0.5], ["Pd", "1a", 0, 0, 0], ["Sb", "1c", 0.5, 0.5, 0]]}}, "values": {"formation_energy_eV_per_atom": -0.546, "energy_above_hull_meV_per_atom": 66, "cohesive_energy_eV_per_atom": 4.55, "band_gap_eV": 0.0, "states_at_fermi_level_per_eV_per_atom": 0.38, "unenhanced_sommerfeld_coefficient_mJ_per_K2_per_mol_of_atoms": 0.9, "density_g_per_cm3": 7.79, "volume_Å3_per_atom": 17.26, "magnetic_order": "antiferromagnetic", "kind_of_order_is_decided_in_this_method": true, "net_moment_μB_per_formula_unit": 0.0, "formation_energy_with_spin_orbit_eV_per_atom": -0.543, "band_gap_with_spin_orbit_eV": 0.0, "states_at_fermi_level_with_spin_orbit_per_eV_per_atom": 0.38, "dimensions_of_bonding": 3, "is_polar": false, "nearest_neighbours_Å": {"Pd–Sb": 2.86, "Ti–Ti": 2.86}, "neighbours": {"Ti": "4 Ti at 2.86 Å, 4 Pd at 2.92 Å and 4 Sb at 2.92 Å [cuboctahedron]", "Pd": "4 Sb at 2.86 Å and 8 Ti at 2.92 Å [cuboctahedron]", "Sb": "4 Pd at 2.86 Å and 8 Ti at 2.92 Å [cuboctahedron]"}, "lowest_mixture_of_other_formulas": [{"formula": "Ti10PdSb5", "space_group": "I422", "share_of_atoms": 0.606, "formation_energy_eV_per_atom": -0.586, "structure_is_by_analogy": true}, {"formula": "TiPd2", "space_group": "Immm", "share_of_atoms": 0.227, "formation_energy_eV_per_atom": -0.649, "structure_is_from": "the Materials Project"}, {"formula": "Ti3Pd4Sb4", "space_group": "I-42m", "share_of_atoms": 0.167, "formation_energy_eV_per_atom": -0.656, "structure_is_from": "OQMD"}], "energy_above_that_mixture_meV_per_atom": 66}, "notes_on_the_results": {"notes": ["In its magnetic order, a distortion strains the crystal by up to 0.5% and shifts atoms by up to 0.03 Å, which is averaged out in the structure that is given."]}, "run_times": {"relaxation_and_ground_state": ["The learned potential PET-MAD, first guess at the structure, which DFT may not use (4 atoms): 12 s on 4 vCPUs (Intel Xeon).", "r²SCAN single point, 15 runs: from 5 s (4 atoms, 432 k-points, light settings) to 40 s (16 atoms, 108 k-points, spin-polarised, light settings) on 4 vCPUs (AMD EPYC), summing to 3.7 min.", "r²SCAN single point, 10 runs (spin-polarised): from 10 s (16 atoms, 108 k-points, light settings) to 58 s (16 atoms, 800 k-points) on 16 vCPUs (AMD EPYC), summing to 4.0 min.", "r²SCAN relaxation (4 atoms, 588 k-points, spin-polarised, 8 steps): 23 s on 4 vCPUs (AMD EPYC).", "r²SCAN relaxation, 7 runs (spin-polarised): from 12 s (8 atoms, 7×7×7 k-mesh, 5 steps) to 38 s (8 atoms, 1,600 k-points, 4 steps) on 16 vCPUs (AMD EPYC), summing to 2.8 min.", "r²SCAN single point with band energies (16 atoms, 800 k-points, bands at 237 k-points, spin-polarised): 2.0 min on 16 vCPUs (AMD EPYC).", "r²SCAN single point with density of states (16 atoms, 64 k-points, 512-point k-mesh for the density of states, spin-polarised): 31 s on 16 vCPUs (AMD EPYC).", "r²SCAN+SOC single point with density of states (16 atoms, 64 k-points, 512-point k-mesh for the density of states): 2.1 min on 16 vCPUs (AMD EPYC).", "Together these used 3.3 vCPU-hours."]}}